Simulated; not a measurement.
{"formula": "Rh2FeSn", "space_group": "I4/mmm", "property": "relaxed structure and ground state", "method": {"name": "PBE+D3", "program": "dft", "in_general": "The crystal is relaxed with density functional theory in a plane-wave PAW code, using PBE+D3, with spin. That is PBE, a GGA functional, with the D3(BJ) correction for dispersion forces. DFT starts from a learned potential's guess (PET-MAD or PET-OMat) where that lies near the starting structure, and from the starting structure too where the guess goes far. A few collinear magnetic orders are tried wherever a moment survives, and the relaxation keeps the starting symmetry unless such an order lowers it. All this is at 0 K, for perfectly ordered crystals, without zero-point energy, spin–orbit coupling or a Hubbard U."}, "values": {"volume_Å3_per_atom": 14.77, "density_g_per_cm3": 10.69, "formation_energy_eV_per_atom": -0.311, "band_gap_eV": 0.0, "magnetic_order": "ferromagnetic", "net_spin_moment_μB_per_formula_unit": 3.86, "largest_atomic_spin_moment_μB": 3.11}, "structure": {"cell": {"a": 4.1, "c": 7.028}, "sites": [["Rh", "4d", 0, 0.5, 0.25], ["Fe", "2a", 0, 0, 0], ["Sn", "2b", 0, 0, 0.5]], "relaxed_in": "PBE+D3", "starting_structure": "a calculated one from the Materials Project", "before_relaxation": {"space_group": "I4/mmm", "cell": {"a": 4.131, "c": 7.022}, "sites": [["Rh", "4d", 0, 0.5, 0.25], ["Fe", "2a", 0, 0, 0], ["Sn", "2b", 0, 0, 0.5]]}}, "notes_on_the_results": {"notes": ["Relaxed Rh₂FeSn: space group I4/mmm, 4 atoms in the primitive cell, 14.77 Å³ per atom, 10.69 g/cm³", "Neighbours: Rh has 4 Fe at 2.70 Å, 4 Sn at 2.70 Å and 4 Rh at 2.90 Å [cuboctahedron]. Fe has 8 Rh at 2.70 Å and 4 Sn at 2.90 Å [cuboctahedron]. Sn has 8 Rh at 2.70 Å and 4 Fe at 2.90 Å [cuboctahedron].", "Formation energy: −0.311 eV per atom, from fcc Rh (space group Fm-3m), ferromagnetic bcc Fe (space group Im-3m) and white Sn (space group I4_1/amd; PBE+D3 puts this form 49 meV per atom lower than grey Sn).", "Magnetism: ferromagnetic, with a net moment of 3.86 μB per formula unit (μ₀M = 0.762 T). The moments within atomic spheres, whose radii are about 0.4 of each atom's shortest bond and so grow with it, are Rh 0.39, Fe 3.11 μB.", "This is the lowest state found from ten collinear starts. On the structure relaxed from parallel spins, rougher runs with fewer k-points give the states these energies in meV per Fe, by the share of Fe–Fe pairs that are opposed: parallel, 0; half at 4.10 Å, 1/4 at 4.56 Å and none at 7.03 Å, +52; none at 4.10 Å, half at 4.56 Å and all at 7.03 Å, +52; all at 4.10 Å, half at 4.56 Å and all at 7.03 Å, +64. With each relaxed and with the full k-points, the best other state of short period (all at 4.10 Å, half at 4.56 Å and none at 7.03 Å) lies 82 meV per Fe higher. An order that turns over less often, as with two layers up and two down, or unevenly, as with one spin in four, lies closer to parallel spins, at +52 meV per Fe in the rougher runs, but isn't counted as the best other state. At least one more order whose period is longer than the shortest in its direction lies closer too, and isn't counted either. The list leaves out further states, from +85 up.", "Band gap (PBE+D3): none, so it is a metal. The density of states at the Fermi level, averaged over about 0.1 eV, is 0.63 per eV per atom. Its spin polarisation is 52%, in favour of the minority spin."]}, "run_times": {"this_calculation": ["PBE+D3 single point, 13 runs: from 5 s (4 atoms, 144 k-points, spin-polarised) to 48 s (16 atoms, 144 k-points, spin-polarised, light settings) on 4 vCPUs, summing to 3.3 min.", "PBE+D3 relaxation (4 atoms, 600 k-points, spin-polarised, 5 steps): 12 s on 4 vCPUs (AMD EPYC).", "PBE+D3 relaxation, 2 runs (spin-polarised): 11 s (4 atoms, 3,456 k-points, 4 steps) and 25 s (8 atoms, 320 k-points, 5 steps) on 16 vCPUs.", "PBE+D3 single point (4 atoms, 600 k-points, spin-polarised, light settings): 6 s on 4 vCPUs (AMD EPYC).", "PBE+D3 single point with band energies (4 atoms, 3,456 k-points, bands at 301 k-points, spin-polarised): 19 s on 4 vCPUs (AMD EPYC).", "s-dftd3, D3 dispersion energies at several volumes (4 atoms): 1 s on 4 vCPUs (Intel Xeon).", "Together these used 25 vCPU-minutes."]}}